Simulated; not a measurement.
{"formula": "BaAu2Al", "space_group": "P6_3/mmc", "property": "optical response and colour of a metal", "method": {"name": "r²SCAN", "program": "dft", "known_error": "In our tests on 21 metals, its reflectance near 633 nm missed the measured one by 4 percentage points in the median, but by 19 to 28 in copper, TiN and AuAl₂, and in an earlier test by 38 in VN."}, "notes": ["The spectrum is that of independent particles, without local fields or spin–orbit coupling. The free electrons' damping isn't calculated, but taken as 0.1 eV. The transitions between bands are smeared by 0.1 eV, and their lifetimes, which would smooth peaks and dips, are left out.", "A reflectance is a flat surface's at normal incidence, and the colour is that of its mirror reflection in daylight. They and ε are means over polarisations. The film is free-standing and has that mean ε, and the sunlight is AM1.5G. The sphere is far smaller than the wavelength, and a value for a range is a mean over photon energy. The dip is the lowest clear local minimum from 390 to 750 nm, and its place is only rough.", "r²SCAN puts the filled d bands of Au too high, so any transitions from them begin too low, in a true metal by some tenths of an eV.", "The lowest plasmon is taken as the first energy at which ε₁ rises through zero with an ε₂ under 2, or under 5 if that zero is sharp. The strongest peak of energy loss can lie far higher."], "caution": "The crystal's structure or ground state is in some doubt; see the notes after the results.", "structure": {"cell": {"a": 4.525, "c": 11.619}, "sites": [["Ba", "2c", "1/3", "2/3", 0.25], ["Au", "4f", "1/3", "2/3", 0.549], ["Al", "2a", 0, 0, 0]], "relaxed_in": "r²SCAN", "starting_structure": "a calculated one from the Alexandria database"}, "values": {"unscreened_plasma_energy_of_free_electrons_eV": 5.32, "least_unscreened_plasma_energy_over_polarisations_eV": 2.26, "polarisation_of_plasmon_and_onset": "across c", "lowest_plasmon_eV": 7.99, "interband_onset_eV": null, "reflectance_percent": {"450 nm": 44, "550 nm": 62, "633 nm": 60, "650 nm": 60}, "permittivity_at_633_nm": {"ε1": -4.8, "ε2": 9.7}, "dip_in_reflectance": {"wavelength_nm": 400, "reflectance_percent": 24}, "interband_ε2": {"0.5 eV": 49, "0.75 eV": 33, "1 eV": 17, "1.25 eV": 11, "1.5 eV": 11, "2 eV": 9.4, "3 eV": 3.8, "5 eV": 4.5}, "plasmonic_quality_−ε1/ε2_at_633_nm": 0.49, "colour_CIELAB": {"L*": 82, "a*": -7, "b*": 17, "C*": 18}, "sunlight_absorbed_by_an_opaque_piece_percent": 38, "daylight_through_a_10_nm_film_percent": 45, "width_of_hyperbolic_range_eV": 0.0, "absorption_of_a_small_sphere_in_water_um2_per_um3": {"400 to 700 nm": 35, "700 to 1350 nm": 4.9}, "mean_interband_ε2_from_800_to_2500_nm": 23}, "ground_state": {"method": "r²SCAN", "program": "dft", "energy_above_hull_meV_per_atom": 62, "magnetic_order": "none"}, "notes_on_the_results": {"notes": ["The free electrons' plasma energy is 5.32 eV (6.3 across c and 2.3 along c). The plasmon is given for light polarised across c, where the crystal conducts best. That polarisation's ε₁ first rises through zero at 3.01 eV, but with an ε₂ of 3.5 that is too damped to count as a plasmon. With such a loss a zero counts only if its width is under a fifth of its energy, and this one's width is 0.67 eV. The lowest zero that is sharp, or has little loss, is the plasmon at 7.99 eV. By axis, the lowest plasmons are: 7.99 eV (a zero at 3.01 eV is too damped) across c and none under 8 eV (a zero at 0.46 eV is too damped) along c.", "Up to 8 eV, the mean ε₂ of the transitions between bands has a local peak of 8.0 at 3.8 eV. For light polarised across c, the ε₂ of the transitions between bands is already over 1 at 0.3 eV, the lowest energy that is looked at, so no onset is given. A clear window, in which it stays under 1 just above the plasmon, is looked for only where the plasmon lies under 5 eV.", "At 633 nm, by axis, ε is −10 + 8.6i across c and 5.6 + 12i along c. Depending on the polarisation, it reflects 70% across c and 40% along c, a contrast of 30 points.", "Between 0.5 and 5 eV, a small sphere of it in water absorbs with its most prominent peak at 2.75 eV, where its cross-section for each volume is 69 μm² per μm³ and ε is −3.1 + 3.3i for the polarisation that absorbs most. The sphere's plasmon needs ε₁ near −3.5 and a small ε₂.", "From 3.58 eV to 6.63 eV, ε₁ is negative for one polarisation and positive for another, and that is the widest of several such stretches. But to count as hyperbolic it has to be larger in size than ε₂ in both, and no such range is 0.05 eV wide. Within that stretch it comes nearest at 4.93 eV, where ε is −1.9 + 4.6i across c and 1.8 + 4.3i along c.", "The remaining notes are on the crystal's structure and ground state.", "Another structure of this formula, one built by analogy with a form of BaAu₂Cd, in space group Pnma, lies 59 meV per atom below the crystal."]}, "run_times": {"this_property": ["r²SCAN single point with independent-particle optics (8 atoms, 400 k-points, 120 bands, k·p interpolation between the k-points): 2.2 min on 4 vCPUs (Intel Xeon)."]}}